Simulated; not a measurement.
{"formula": "Bi2Ge2Te5", "space_group": "R3m", "property": "Seebeck coefficient against doping and temperature", "of": {"carriers": "electrons"}, "method": {"name": "Boltzmann equation at a constant relaxation time, on HSE06's bands with spin–orbit coupling, as our own script fitted them to its levels and r²SCAN's", "program": "The DFT code and BoltzTraP2 26.3.1", "known_error": "In our tests on five undoped semimetals at 300 K, it had the wrong sign in two, and missed the measured coefficients by 8 to 79 μV/K, while it gave another, Fe₂VAl, a false gap of about 1 eV. In later tests with the DFT code on ScAs and WSi₂, whose bands overlap by over 1 eV, it had the right signs, and missed their small coefficients by up to 7 μV/K. In our tests on 16 doped crystals with gaps under 1 eV in r²SCAN, it missed 66 measured coefficients by 20 μV/K in the median, and nine in ten by under 70. Our checks add no k-points between the lines that a note describes, so a value can occasionally be off by several times what they show, above all where many bands cross near an edge, as in a supercell."}, "notes": ["Each mass is that of one parabolic band with as many electrons and the same conductivity or Seebeck coefficient. Those are of the electrons alone, and count the undoped crystal's own among them.", "The values without an axis are for grains of all orientations side by side.", "While one sign of carrier conducts, the coefficient depends on how the relaxation time changes with energy, and not on its length. The second set of values has scattering in proportion to the density of states, which in doped crystals missed measurements by more, nearly always falling short, and sometimes had the wrong sign. Among undoped semimetals it had the measured sign in CoSi, NbP, NbAs, TaAs and ScAs, but on r²SCAN's bands not in Fe₂VAl.", "Doping only moves the Fermi level in the static crystal's bands, which is crude at 10²¹ per cm³. Phonon drag and polarons are left out, and whether the crystal can be so doped or so heated isn't calculated.", "The remaining notes are on the crystal's structure and ground state.", "Without spin–orbit coupling, the gap in r²SCAN+rVV10 of a compound of Pb, Bi or Po can be far wider than the real one, as it is in PbTe and Bi₂Te₃.", "With spin–orbit coupling a gap in r²SCAN+rVV10 is usually too narrow, so it needn't be nearer the real one than the gap without."], "caution": "Some of these results are doubtful; see the notes after them.", "values": {"net_doping_per_cm3": [1e+18, 1e+19, 1e+20, 1e+21], "seebeck_coefficient_microvolt_per_K": {"300 K": [46, 32, -82, -47], "600 K": [6, 0, -68, -81], "900 K": [-21, -24, -60, -99]}, "seebeck_coefficient_with_scattering_by_density_of_states_microvolt_per_K": {"300 K": [63, 65, 18, -1], "600 K": [50, 51, 49, -16], "900 K": [39, 40, 43, -9]}, "seebeck_coefficient_by_axis_microvolt_per_K": {"a": {"300 K": [49, 36, -80, -50], "600 K": [10, 4, -62, -85], "900 K": [-20, -24, -58, -102]}, "c": {"300 K": [5, -9, -99, -25], "600 K": [-40, -50, -121, -54], "900 K": [-25, -30, -79, -75]}}, "conductivity_over_relaxation_time_1e18_per_ohm_m_s": {"300 K": [5.0, 4.8, 5.8, 37], "600 K": [8.4, 8.3, 8.8, 34], "900 K": [12, 12, 12, 32]}, "conductivity_over_relaxation_time_by_axis_1e18_per_ohm_m_s": {"a": {"300 K": [6.9, 6.6, 7.9, 48], "600 K": [12, 12, 12, 45], "900 K": [16, 16, 16, 43]}, "c": {"300 K": [1.1, 1.1, 1.6, 16], "600 K": [2.0, 2.0, 2.5, 12], "900 K": [3.1, 3.2, 3.5, 10]}}, "undoped_seebeck_coefficient_microvolt_per_K": {"300 K": 47, "600 K": 7, "900 K": -20}, "undoped_seebeck_coefficient_with_scattering_by_density_of_states_microvolt_per_K": {"300 K": 62, "600 K": 50, "900 K": 39}, "undoped_seebeck_coefficient_by_axis_microvolt_per_K": {"a": {"300 K": 51, "600 K": 11, "900 K": -20}, "c": {"300 K": 6, "600 K": -39, "900 K": -24}}, "undoped_conductivity_over_relaxation_time_1e18_per_ohm_m_s": {"300 K": 5.0, "600 K": 8.4, "900 K": 12}, "undoped_conductivity_over_relaxation_time_by_axis_1e18_per_ohm_m_s": {"a": {"300 K": 7.0, "600 K": 12, "900 K": 16}, "c": {"300 K": 1.1, "600 K": 2.0, "900 K": 3.1}}, "undoped_carriers_of_each_sign_per_cm3": {"300 K": 2.1e+19, "600 K": 5.5e+19, "900 K": 1.1e+20}, "fermi_level_above_the_conduction_band_bottom_eV": {"300 K": [0.0, 0.01, 0.06, 0.24], "600 K": [-0.01, -0.01, 0.04, 0.23], "900 K": [-0.04, -0.03, 0.01, 0.21]}, "conductivity_mass_in_electron_masses": {"300 K": [0.47, 0.48, 0.57, 0.76], "600 K": [0.6, 0.6, 0.62, 0.82], "900 K": [0.71, 0.71, 0.73, 0.91]}, "seebeck_mass_in_electron_masses": {"300 K": [0.93, 0.95, 1.1, 1.6], "600 K": [1.2, 1.2, 1.3, 1.4], "900 K": [1.3, 1.3, 1.3, 1.3]}, "highest_power_factor_over_relaxation_time_1e10_W_per_m_K2_s": {"300 K": 10, "600 K": 25, "900 K": 32}, "doping_at_that_power_factor_per_cm3": {"300 K": 3e+20, "600 K": 6e+20, "900 K": 9e+20}, "seebeck_coefficient_at_that_power_factor_microvolt_per_K": {"300 K": -84, "600 K": -100, "900 K": -105}, "overlap_of_these_bands_eV": 0.06}, "structure": {"cell": {"a": 4.264, "c": 54.364}, "sites": [["Bi", "3a", 0, 0, 0], ["Bi", "3a", 0, 0, 0.4108], ["Ge", "3a", 0, 0, 0.1944], ["Ge", "3a", 0, 0, 0.5936], ["Te", "3a", 0, 0, 0.1099], ["Te", "3a", 0, 0, 0.2999], ["Te", "3a", 0, 0, 0.5025], ["Te", "3a", 0, 0, 0.7045], ["Te", "3a", 0, 0, 0.9013]], "relaxed_in": "r²SCAN+rVV10", "starting_structure": "a calculated one from the Alexandria database"}, "ground_state": {"method": "r²SCAN+rVV10", "program": "dft", "energy_above_hull_meV_per_atom": 48, "magnetic_order": "none"}, "notes_on_the_results": {"notes": ["The bands are r²SCAN's, corrected by a fit to HSE06's own levels at 34 k-points. Near the edges the fit misses a point that is left out of it by about 6 meV, on average.", "The bands have an overlap of 0.06 eV. A narrow gap or an overlap can change much with the method, and these results with it. HSE06 was made self-consistent on a thin k-mesh, which can widen a narrow gap by about 0.05 eV.", "The sums count the calculated bands' states within 1.2 eV of the band edges, with BoltzTraP2's limit on the Fermi function's argument (fd._FD_XMAX) set to 60. For the second set, our script finds the mean squared velocity at each energy in bins of 0.005 meV, on up to eight randomly shifted k-meshes.", "BoltzTraP2 interpolated the bands from 2,425 k-points that symmetry leaves distinct, and misses further points near the edges by about 1 meV. The crystal's lattice planes lie up to 18.1 Å apart, so each k-point near a band edge was put on a line of 16 across the zone, at right angles to those planes. As a check, the sums were repeated with lines of half as many, and with a Fourier series that is smoother from one line to the next, and on a coarser mesh of the interpolated bands, each time with other random shifts. That changes the given tables of Seebeck coefficients and conductivities by 4% or less, with a coefficient's size taken as at least 86 μV/K and at most 500.", "The undoped crystal's own electrons and holes change the coefficient by 10 μV/K or more up to 10²⁰ per cm³ at 300 K, up to 10²⁰ at 600 K and up to 10²¹ at 900 K, and the second set's often at heavier doping and lower temperature too. Those values, of which some even have their sign reversed, hang on the overlap, and on giving electrons and holes the same relaxation time.", "The undoped values hang on the overlap, and the coefficient above all on the assumption that electrons and holes have the same relaxation time. At 900 K the two sets disagree even in its sign, so the bands alone don't settle it.", "The highest power factor is sought among the dopings of 10¹⁷ to 10²¹ per cm³ that give the coefficient the carriers' own sign, and leave the Fermi level within 0.5 eV of the overlap. At 300 K its coefficient is under 100 μV/K in size, so the carriers' own conduction of heat would leave a poor thermoelectric.", "The remaining notes are on the crystal's structure and ground state.", "Another structure of this formula, one from the Materials Project in space group P-3m1, lies 12 meV per atom below the crystal."]}, "run_times": {"this_property": ["r²SCAN single point, 2 runs (9 atoms): 9 s (49 k-points) and 14 s (169 k-points) on 4 vCPUs (AMD EPYC).", "r²SCAN single point with band energies, 4 runs (9 atoms, 100 k-points): from 13 s (bands at 12 k-points) to 28 s (bands at 57 k-points) on 4 vCPUs (AMD EPYC), summing to 92 s.", "r²SCAN+SOC single point with band energies, 28 runs (9 atoms, 100 k-points): from 19 s (bands at 4 k-points) to 8.2 min (bands at 99 k-points) on 16 vCPUs, summing to 54 min.", "Gaussian-process model of a hybrid's correction to the bands, 3 runs: 2 to 4 s each on 4 vCPUs, summing to 9 s.", "HSE06+SOC single point with band energies, 2 runs (9 atoms, 16 k-points, light settings): 3.0 min (bands at 12 k-points) and 6.5 min (bands at 18 k-points) on 16 vCPUs (AMD EPYC).", "BoltzTraP2, band interpolation and Boltzmann transport, 4 runs (9 atoms, 16 bands): from 57 s (1,221 irreducible k-points) to 1.9 min (2,425 irreducible k-points) on 4 vCPUs (AMD EPYC), summing to 5.6 min.", "Together these used 17 vCPU-hours."]}}